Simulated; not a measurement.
{"formula": "C15H17FN2O5", "space_group": "P2_1", "property": "relaxed structure and formation energy", "method": {"name": "r²SCAN+rVV10", "program": "dft", "known_error": "On molecular and organic crystals with hydrogen in our tests, none with a Hubbard U, it put 14 formation energies 0.1 eV per atom below their measured enthalpies, and made volumes 5% too small, on average. Its competing phases and elements may have used any of our builds. Put on one zero, their energies agreed within 0.13 meV per atom in nine of ten, but about one magnetic run in fifty ended in another state."}, "notes": ["The hull is built from a list of measured and predicted phases of these elements, in the same method. Most of those were relaxed by a learned potential and then loosely by DFT, which in a few left the potential's cell as it was.", "The formation energy leaves out zero-point energy, which matters with so much hydrogen.", "The cohesive energy is relative to free atoms, and not to free molecules.", "An organic compound can lie far above the hull and still keep, since its bonds change only over high barriers.", "The groups are judged by their atoms' distances, and leave out bonds to metals.", "A label such as C1 counts that element's sites, in the structure's order.", "The formation energy is relative to graphite, H₂ molecules, O₂ molecules, N₂ molecules and F₂ molecules.", "Our list of phases has no other structure of this formula, so none was compared.", "In a crystal of molecules, the gap in r²SCAN+rVV10 was typically 35 to 45% narrower than by G₀W₀ in our tests."], "structure": {"cell": {"a": 6.111, "b": 8.772, "c": 13.764, "beta": 100.07}, "sites": [["C", "2a", 0.0128, 0, 0.3568], ["C", "2a", 0.0311, 0.5116, 0.1269], ["C", "2a", 0.041, 0.5289, 0.3275], ["C", "2a", 0.0594, 0.5518, 0.4363], ["C", "2a", 0.0865, 0.1315, 0.7361], ["C", "2a", 0.0911, 0.1244, 0.8372], ["C", "2a", 0.1379, 0.5753, 0.7285], ["C", "2a", 0.1553, 0.4056, 0.1874], ["C", "2a", 0.1597, 0.415, 0.2885], ["C", "2a", 0.2753, 0.6298, 0.4912], ["C", "2a", 0.3336, 0.6381, 0.6837], ["C", "2a", 0.3291, 0.544, 0.5891], ["C", "2a", 0.383, 0.8843, 0.1441], ["C", "2a", 0.4611, 0.6225, 0.9223], ["C", "2a", 0.4618, 0.5187, 0.8339], ["H", "2a", 0.0781, 0.1237, 0.5498], ["H", "2a", 0.0525, 0.6612, 0.7654], ["H", "2a", 0.1203, 0.9129, 0.3336], ["H", "2a", 0.1163, 0.0881, 0.399], ["H", "2a", 0.1807, 0.2189, 0.7062], ["H", "2a", 0.1843, 0.2068, 0.8863], ["H", "2a", 0.2481, 0.3179, 0.1571], ["H", "2a", 0.2575, 0.3334, 0.3367], ["H", "2a", 0.2519, 0.752, 0.4973], ["H", "2a", 0.2118, 0.9244, 0.1271], ["H", "2a", 0.3223, 0.7607, 0.669], ["H", "2a", 0.3508, 0.7198, 0.9022], ["H", "2a", 0.4046, 0.5597, 0.9817], ["H", "2a", 0.402, 0.8086, 0.2077], ["H", "2a", 0.3711, 0.1644, 0.0509], ["H", "2a", 0.4857, 0.4836, 0.5922], ["H", "2a", 0.4188, 0.8215, 0.0803], ["O", "2a", 0.0581, 0.4075, 0.4859], ["O", "2a", 0.2443, 0.4647, 0.7965], ["O", "2a", 0.4354, -0.0058, 0.562], ["O", "2a", 0.4702, 0.7131, 0.3715], ["O", "2a", 0.526, 0.6062, 0.7544], ["N", "2a", 0.148, 0.4312, 0.5876], ["N", "2a", 0.4545, 0.6118, 0.4306], ["F", "2a", 0.0299, 0.5045, 0.0287]], "relaxed_in": "r²SCAN+rVV10", "before_relaxation": {"source": "a measured one from the Crystallography Open Database", "space_group": "P2_1", "cell": {"a": 6.377, "b": 8.963, "c": 13.922, "beta": 99.75}, "sites": [["C", "2a", 0.0092, 0, 0.3595], ["C", "2a", 0.0307, 0.5019, 0.1322], ["C", "2a", 0.0477, 0.5289, 0.329], ["C", "2a", 0.0643, 0.5532, 0.4361], ["C", "2a", 0.0798, 0.1228, 0.7348], ["C", "2a", 0.0876, 0.1103, 0.8342], ["C", "2a", 0.1301, 0.5782, 0.7229], ["C", "2a", 0.156, 0.406, 0.1918], ["C", "2a", 0.1638, 0.4195, 0.2914], ["C", "2a", 0.2669, 0.6306, 0.4906], ["C", "2a", 0.3178, 0.6396, 0.6797], ["C", "2a", 0.3188, 0.5473, 0.5878], ["C", "2a", 0.4133, 0.9003, 0.1459], ["C", "2a", 0.4336, 0.6344, 0.9147], ["C", "2a", 0.437, 0.5297, 0.8303], ["H", "2a", 0.051, 0.1148, 0.551], ["H", "2a", 0.055, 0.6618, 0.7528], ["H", "2a", 0.0951, 0.9236, 0.3357], ["H", "2a", 0.1017, 0.0698, 0.3998], ["H", "2a", 0.1612, 0.1952, 0.7104], ["H", "2a", 0.1717, 0.1744, 0.877], ["H", "2a", 0.2348, 0.3331, 0.1664], ["H", "2a", 0.2478, 0.3544, 0.3334], ["H", "2a", 0.25, 0.7388, 0.4982], ["H", "2a", 0.2704, 0.9368, 0.1285], ["H", "2a", 0.311, 0.7488, 0.6638], ["H", "2a", 0.3415, 0.7171, 0.8937], ["H", "2a", 0.3823, 0.5823, 0.9663], ["H", "2a", 0.4226, 0.8363, 0.2018], ["H", "2a", 0.4251, 0.1704, 0.0623], ["H", "2a", 0.45, 0.4998, 0.5876], ["H", "2a", 0.4515, 0.8452, 0.0923], ["O", "2a", 0.0624, 0.4122, 0.4849], ["O", "2a", 0.2311, 0.4742, 0.7932], ["O", "2a", 0.4419, 0.0076, 0.5582], ["O", "2a", 0.4556, 0.7179, 0.374], ["O", "2a", 0.4991, 0.611, 0.751], ["N", "2a", 0.1486, 0.434, 0.5864], ["N", "2a", 0.4433, 0.6176, 0.4326], ["F", "2a", 0.0251, 0.4896, 0.0341]]}}, "values": {"formation_energy_eV_per_atom": -0.214, "energy_above_hull_meV_per_atom": 368, "cohesive_energy_eV_per_atom": 4.72, "band_gap_eV": 2.36, "gap_is_direct": true, "least_direct_gap_eV": 2.36, "density_g_per_cm3": 1.48, "volume_Å3_per_atom": 9.08, "magnetic_order": "none", "covalent_groups_of_non_metals_per_formula_unit": {"C15H17FN2O5": 1}, "dimensions_of_bonding": 0, "is_polar": true, "nearest_neighbours_Å": {"C–H": 1.08, "O–N": 1.22, "C–F": 1.35, "C–C": 1.38, "C–O": 1.42}, "neighbours": {"C1": "2 H at 1.09 and 1.10 Å (109° apart), 1 N at 1.48 Å and 1 C at 1.51 Å (N–C–C 102°)", "C2": "1 F at 1.35 Å and 2 C at 1.38 Å", "C3": "3 C (1 at 1.39, 1 at 1.40 and 1 at 1.50 Å)", "C4, C7 and C11": "1 H at 1.09 Å, 1 O at 1.42 to 1.44 Å and 2 C at 1.50 to 1.56 Å", "C5, C6, C8 and C9": "1 H at 1.08 Å and 2 C at 1.38 to 1.40 Å (C–C–C 118 to 121°)", "C10 and C12": "1 H at 1.09 Å, 1 N at 1.48 to 1.50 Å and 2 C at 1.53 to 1.56 Å", "C13 and C14": "3 H at 1.09 Å and 1 C at 1.51 to 1.52 Å", "C15": "2 O at 1.42 and 1.45 Å and 2 C at 1.51 and 1.52 Å", "H1, H2, H3, H4, H5, H6, H7, H8, H9, H10, H11, H12, H13, H14, H15, H16 and H17": "1 C at 1.08 to 1.10 Å", "O1": "1 N at 1.43 Å and 1 C at 1.44 Å (N–O–C 108°)", "O2 and O5": "2 C at 1.42 to 1.45 Å (108 to 109° apart)", "O3 and O4": "1 N at 1.22 to 1.23 Å", "N1": "1 O at 1.43 Å and 2 C at 1.48 Å", "N2": "2 O at 1.22 and 1.23 Å (124° apart) and 1 C at 1.50 Å", "F": "1 C at 1.35 Å"}, "lowest_mixture_of_other_formulas": [{"formula": "C", "share_of_atoms": 0.375}, {"formula": "H2O", "space_group": "R-3", "share_of_atoms": 0.3, "formation_energy_eV_per_atom": -1.067, "structure_is_from": "the Materials Project"}, {"formula": "NH3·H2O", "space_group": "Pbca", "share_of_atoms": 0.175, "formation_energy_eV_per_atom": -0.675}, {"formula": "NH4F", "space_group": "P-43m", "share_of_atoms": 0.15, "formation_energy_eV_per_atom": -0.962, "structure_is_from": "our own calculations"}], "energy_above_that_mixture_meV_per_atom": 368}, "measured": ["Measured at 298 K: a = 6.377 Å, b = 8.963 Å, c = 13.922 Å and β = 99.75° (Esteban et al., Organic & biomolecular chemistry, 2024; COD 7160067). The relaxed volume is 7.4% smaller. In the measured cell, the relaxed fractional coordinates put every atom but H within 0.23 Å of its measured place, and every H within 0.39 Å. A measured place of H is often rough, above all where it was found with X-rays, which hardly see H and put it too near the atom that it is bonded to."], "notes_on_the_results": {"notes": ["DFT reaches this structure both by itself and after a learned potential has taken the relaxation's first steps. No distortion of lower symmetry was looked for, except any that an order of spins or orbitals brings, so the crystal may be unstable against one.", "Its volume ends 7% smaller than in the measured structure from which it began. The calculation leaves out thermal and zero-point expansion.", "The strongest bonds, judged by their lengths, form separate C₁₅H₁₇O₅N₂F groups, and the shortest contact between those is H–H at 2.21 Å. Between atoms other than H it is O–N at 2.99 Å.", "The NH₄F in the mixture lies 11 meV per atom below a measured form, which is in space group P6_3mc (COD 2107259).", "No moments survive from a start with parallel spins.", "The band gap is direct, at Γ."]}, "run_times": {"relaxation_and_ground_state": ["The learned potential PET-MAD, first guess at the structure, which DFT may not use (80 atoms): 68 s on 4 vCPUs (AMD EPYC).", "r²SCAN+rVV10 single point, 2 runs (80 atoms, 16 k-points, spin-polarised): 42 to 59 s each on 16 vCPUs (Intel Xeon).", "r²SCAN+rVV10 relaxation, 3 runs (80 atoms): from 22 s (12 k-points, 14 steps) to 97 s (16 k-points, 15 steps) on 16 vCPUs, summing to 2.8 min.", "r²SCAN+rVV10 single point with band energies, 2 runs (80 atoms, 16 k-points): 23 s (bands at 13 k-points) and 29 s (bands at 62 k-points) on 16 vCPUs (AMD EPYC).", "Together these used 91 vCPU-minutes."]}}